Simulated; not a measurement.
{"series": "Ions by the loss of NH2 from MO2(NH2)2, in the gas", "what_changes": "the central atom, M", "about": "These values are gathered from the members' own records, and the series may have further members that aren't given here. A pair of members is compared in the methods that have both. The methods disagree on it if two put it in opposite orders, each by more than any stated margin, and it's otherwise too close to tell if one is within that margin. Signs are counted likewise. A percentage is null where the mean size is within the margin. Agreement between methods doesn't show that they're right.", "quantities": [{"quantity": "the threshold at 0 K of dissociative attachment, with the electron on what is lost, in eV", "methods_and_checks": ["A threshold is the least energy that an electron has to bring for the parts at rest, with no barrier or resonance calculated, and a negative one means that the step gives out energy. Single points in PySCF, in a triple-zeta basis with diffuse functions (quadruple zeta for CCSD(T)), on ωB97X-D3(BJ) structures, with a shared spin–orbit shift and, unless the value is vertical, zero-point energy. A member may never have been made. Each ion has the lowest form that any start reached. Other isomers weren't searched for, and may lie lower. Thresholds of attachment aren't checked against measurements."], "members": [{"member": "e⁻ + CrO2(NH2)2 → CrO2(NH2) + NH2⁻", "note": "ωB97M-V is 0.46 eV from CCSD(T) for this value, so the main value is unsure. CCSD(T) is unsure, since its triples move it by 0.70 eV for this value. Its own record has more doubts.", "ωB97M-V": 1.82, "PBE0-D3(BJ)": 2.03, "r²SCAN-D4": 2.38, "B2GP-PLYP-D3(BJ)": 4.26, "CCSD(T)": 2.28}, {"member": "e⁻ + MoO2(NH2)2 → MoO2(NH2) + NH2⁻", "ωB97M-V": 3.05, "PBE0-D3(BJ)": 3.19, "r²SCAN-D4": 3.22, "B2GP-PLYP-D3(BJ)": 3.22, "CCSD(T)": 3.04}, {"member": "e⁻ + WO2(NH2)2 → WO2(NH2) + NH2⁻", "ωB97M-V": 3.63, "PBE0-D3(BJ)": 3.74, "r²SCAN-D4": 3.71, "B2GP-PLYP-D3(BJ)": 3.74, "CCSD(T)": 3.55}], "agreement": {"margin": 0.05, "all methods": {"on_each_member's_sign": {"agree": 3, "disagree": 0}, "on_each_pair's_order": {"agree": 1, "disagree": 2}}, "PBE0-D3(BJ) against ωB97M-V": {"on_each_member's_sign": {"agree": 3, "disagree": 0}, "on_each_pair's_order": {"agree": 3, "disagree": 0}, "mean_difference": 0.153, "mean_absolute_difference_as_percent_of_the_mean_size": 5.4, "mean_absolute_difference_in_changes_between_members_as_percent_of_their_mean_size": 5.5}, "r²SCAN-D4 against ωB97M-V": {"on_each_member's_sign": {"agree": 3, "disagree": 0}, "on_each_pair's_order": {"agree": 3, "disagree": 0}, "mean_difference": 0.27, "mean_absolute_difference_as_percent_of_the_mean_size": 9.5, "mean_absolute_difference_in_changes_between_members_as_percent_of_their_mean_size": 26.5}, "B2GP-PLYP-D3(BJ) against ωB97M-V": {"on_each_member's_sign": {"agree": 3, "disagree": 0}, "on_each_pair's_order": {"agree": 1, "disagree": 2}, "mean_difference": 0.907, "mean_absolute_difference_as_percent_of_the_mean_size": 32.0, "mean_absolute_difference_in_changes_between_members_as_percent_of_their_mean_size": 128.7}, "CCSD(T) against ωB97M-V": {"on_each_member's_sign": {"agree": 3, "disagree": 0}, "on_each_pair's_order": {"agree": 3, "disagree": 0}, "mean_difference": 0.123, "mean_absolute_difference_as_percent_of_the_mean_size": 6.5, "mean_absolute_difference_in_changes_between_members_as_percent_of_their_mean_size": 29.8}}}, {"quantity": "the threshold at 0 K of dissociative ionisation, in eV", "methods_and_checks": ["A threshold is the least energy that an electron has to bring for the parts at rest, with no barrier or resonance calculated, and a negative one means that the step gives out energy. Single points in PySCF, in a triple-zeta basis with diffuse functions (quadruple zeta for CCSD(T)), on ωB97X-D3(BJ) structures, with a shared spin–orbit shift and, unless the value is vertical, zero-point energy. A member may never have been made. Each ion has the lowest form that any start reached. Other isomers weren't searched for, and may lie lower. The check that follows covers only the members that are marked as within it. On 16 measured thresholds of dissociative ionisation (of halomethanes, three hydrides and three carbonyls), ωB97M-V is off by a mean of 0.25 eV (2.1%), which passes the limit of 3% that was set beforehand, as do its trends."], "members": [{"member": "e⁻ + CrO2(NH2)2 → CrO2(NH2)⁺ + NH2 + 2 e⁻", "note": "CrO2(NH2)2 keeps 1 imaginary mode, of up to 63i cm⁻¹, which pushing the atoms that way didn't remove.", "ωB97M-V": 12.25, "PBE0-D3(BJ)": 12.27, "r²SCAN-D4": 12.27, "B2GP-PLYP-D3(BJ)": 11.95, "CCSD(T)": 12.18}, {"member": "e⁻ + MoO2(NH2)2 → MoO2(NH2)⁺ + NH2 + 2 e⁻", "ωB97M-V": 12.33, "PBE0-D3(BJ)": 12.26, "r²SCAN-D4": 12.17, "B2GP-PLYP-D3(BJ)": 12.12, "CCSD(T)": 12.23}, {"member": "e⁻ + WO2(NH2)2 → WO2(NH2)⁺ + NH2 + 2 e⁻", "ωB97M-V": 13.05, "PBE0-D3(BJ)": 12.91, "r²SCAN-D4": 12.83, "B2GP-PLYP-D3(BJ)": 12.82, "CCSD(T)": 12.85}], "agreement": {"margin": 0.05, "all methods": {"on_each_member's_sign": {"agree": 3, "disagree": 0}, "on_each_pair's_order": {"agree": 2, "disagree": 1}}, "PBE0-D3(BJ) against ωB97M-V": {"on_each_member's_sign": {"agree": 3, "disagree": 0}, "on_each_pair's_order": {"agree": 2, "disagree": 0, "too_close_to_tell": 1}, "mean_difference": -0.0633, "mean_absolute_difference_as_percent_of_the_mean_size": 0.6, "mean_absolute_difference_in_changes_between_members_as_percent_of_their_mean_size": 20.0}, "r²SCAN-D4 against ωB97M-V": {"on_each_member's_sign": {"agree": 3, "disagree": 0}, "on_each_pair's_order": {"agree": 2, "disagree": 1}, "mean_difference": -0.12, "mean_absolute_difference_as_percent_of_the_mean_size": 1.1, "mean_absolute_difference_in_changes_between_members_as_percent_of_their_mean_size": 30.0}, "B2GP-PLYP-D3(BJ) against ωB97M-V": {"on_each_member's_sign": {"agree": 3, "disagree": 0}, "on_each_pair's_order": {"agree": 3, "disagree": 0}, "mean_difference": -0.247, "mean_absolute_difference_as_percent_of_the_mean_size": 2.0, "mean_absolute_difference_in_changes_between_members_as_percent_of_their_mean_size": 11.2}, "CCSD(T) against ωB97M-V": {"on_each_member's_sign": {"agree": 3, "disagree": 0}, "on_each_pair's_order": {"agree": 2, "disagree": 0, "too_close_to_tell": 1}, "mean_difference": -0.123, "mean_absolute_difference_as_percent_of_the_mean_size": 1.0, "mean_absolute_difference_in_changes_between_members_as_percent_of_their_mean_size": 16.3}}}, {"quantity": "the threshold at 0 K of dissociative attachment, with the electron on what remains, in eV", "methods_and_checks": ["A threshold is the least energy that an electron has to bring for the parts at rest, with no barrier or resonance calculated, and a negative one means that the step gives out energy. Single points in PySCF, in a triple-zeta basis with diffuse functions (quadruple zeta for CCSD(T)), on ωB97X-D3(BJ) structures, with a shared spin–orbit shift and, unless the value is vertical, zero-point energy. A member may never have been made. Each ion has the lowest form that any start reached. Other isomers weren't searched for, and may lie lower. Thresholds of attachment aren't checked against measurements."], "members": [{"member": "e⁻ + CrO2(NH2)2 → CrO2(NH2)⁻ + NH2", "note": "ωB97M-V is 0.85 eV from CCSD(T) for this value, so the main value is unsure. CCSD(T) is unsure, since its triples move it by 1.37 eV for this value. Its own record has more doubts.", "ωB97M-V": 0.13, "PBE0-D3(BJ)": 0.35, "r²SCAN-D4": 1.08, "B2GP-PLYP-D3(BJ)": 2.04, "CCSD(T)": 0.98}, {"member": "e⁻ + MoO2(NH2)2 → MoO2(NH2)⁻ + NH2", "ωB97M-V": 2.01, "PBE0-D3(BJ)": 2.25, "r²SCAN-D4": 2.36, "B2GP-PLYP-D3(BJ)": 2.33, "CCSD(T)": 2.08}, {"member": "e⁻ + WO2(NH2)2 → WO2(NH2)⁻ + NH2", "ωB97M-V": 2.41, "PBE0-D3(BJ)": 2.56, "r²SCAN-D4": 2.61, "B2GP-PLYP-D3(BJ)": 2.58, "CCSD(T)": 2.36}], "agreement": {"margin": 0.05, "all methods": {"on_each_member's_sign": {"agree": 3, "disagree": 0}, "on_each_pair's_order": {"agree": 3, "disagree": 0}}, "PBE0-D3(BJ) against ωB97M-V": {"on_each_member's_sign": {"agree": 3, "disagree": 0}, "on_each_pair's_order": {"agree": 3, "disagree": 0}, "mean_difference": 0.203, "mean_absolute_difference_as_percent_of_the_mean_size": 13.4, "mean_absolute_difference_in_changes_between_members_as_percent_of_their_mean_size": 3.9}, "r²SCAN-D4 against ωB97M-V": {"on_each_member's_sign": {"agree": 3, "disagree": 0}, "on_each_pair's_order": {"agree": 3, "disagree": 0}, "mean_difference": 0.5, "mean_absolute_difference_as_percent_of_the_mean_size": 33.0, "mean_absolute_difference_in_changes_between_members_as_percent_of_their_mean_size": 32.9}, "B2GP-PLYP-D3(BJ) against ωB97M-V": {"on_each_member's_sign": {"agree": 3, "disagree": 0}, "on_each_pair's_order": {"agree": 3, "disagree": 0}, "mean_difference": 0.8, "mean_absolute_difference_as_percent_of_the_mean_size": 52.7, "mean_absolute_difference_in_changes_between_members_as_percent_of_their_mean_size": 76.3}, "CCSD(T) against ωB97M-V": {"on_each_member's_sign": {"agree": 3, "disagree": 0}, "on_each_pair's_order": {"agree": 3, "disagree": 0}, "mean_difference": 0.29, "mean_absolute_difference_as_percent_of_the_mean_size": 21.3, "mean_absolute_difference_in_changes_between_members_as_percent_of_their_mean_size": 39.5}}}]}